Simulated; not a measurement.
{"formula": "CeCoCr2O8", "space_group": "Cm", "property": "effective masses", "method": {"name": "r²SCAN+U without spin–orbit coupling or phonons, as the bare bands' conductivity masses, averaged over each edge's carriers at 300 K", "program": "The DFT code and BoltzTraP2 26.3.1"}, "notes": ["A carrier's mass is the harmonic mean over directions.", "The distance to the next band is the least at one k-point, among the states within 0.1 eV of the edge.", "A density-of-states mass is that of one band with both spins which would hold as many carriers.", "The moments are held in their order, which a real crystal may have lost at 300 K. Another order, even of nearly the same energy, can halve or double a heavy mass.", "Values are capped at 50 mₑ. A heavier mass is only rough, and the interpolation's noise can make it far too light.", "These masses can depend strongly on the U, and with the same U two codes differed by a quarter in one of our tests. Real carriers in such a crystal may hop as small polarons, which are left out.", "Coordinates of k are in the reciprocal axes of the conventional cell.", "The remaining notes are on the crystal's structure and ground state.", "In our tests on oxides, the gap in r²SCAN with a U missed measured ones by 0.5 eV on average, and was about as often too wide as too narrow.", "r²SCAN+U can choose the wrong magnetic order, or give one to a crystal that really has none.", "With a U, an order of the d orbitals can distort a crystal far more than it really does."], "caution": "Some of these results are doubtful; see the notes after them.", "structure": {"cell": {"a": 8.399, "b": 5.585, "c": 7.114, "beta": 92.79}, "sites": [["Ce", "2a", 0, 0, 0], ["Co", "2a", 0.0065, 0, 0.4869], ["Cr", "2a", 0.3782, 0, 0.7181], ["Cr", "2a", 0.6407, 0, 0.2667], ["O", "2a", 0.2459, 0, 0.5474], ["O", "2a", 0.2952, 0, 0.9216], ["O", "2a", 0.7297, 0, 0.0568], ["O", "2a", 0.7776, 0, 0.4388], ["O", "4b", 0.0264, 0.2454, 0.2687], ["O", "4b", 0.4888, 0.2487, 0.7086]], "relaxed_in": "r²SCAN+U (U = 1 eV on Ce, 2.3 eV on Co and 1 eV on Cr)", "starting_structure": "a calculated one from the Alexandria database"}, "values": {"electron_mass_mₑ": 5.6, "electron_masses_by_direction_mₑ": {"at 8° from a": 4.0, "along b": 4.2, "at 8° from the normal to the ab plane": 24}, "electron_density_of_states_mass_mₑ": 4.4, "effective_density_of_conduction_states_at_300_K_per_cm3": 2.4e+20, "conduction_bottom_at": "zone-boundary point k = (0, 0, 0.5)", "distance_to_the_next_conduction_band_of_its_spin_eV": 0.1, "distance_to_the_conduction_bottom_of_the_other_spin_eV": 0.11, "hole_mass_mₑ": "over 50", "hole_masses_by_direction_mₑ": {"along b": "over 50", "at 24° from the normal to the ab plane": "over 50", "at 15° from [10−1]": "over 50"}, "hole_density_of_states_mass_mₑ": 32, "effective_density_of_valence_states_at_300_K_per_cm3": 4.5e+21, "valence_top_at": "zone-boundary point k = (1, 0, −0.5)", "distance_to_the_next_valence_band_of_its_spin_eV": 1.76, "distance_to_the_valence_top_of_the_other_spin_eV": 0.16}, "ground_state": {"method": "r²SCAN+U", "program": "dft", "energy_above_hull_meV_per_atom": 129, "magnetic_order": "ferrimagnetic", "kind_of_order_is_decided_in_this_method": false}, "notes_on_the_results": {"notes": ["Holes, whose edge lies at the zone-boundary point k = (1, 0, −0.5): 310 mₑ along b, 3600 at 24° from the normal to the ab plane and 10000 at 15° from [10−1], with a harmonic mean of 830. Their density-of-states mass, that of one band with both spins which would hold as many carriers as all their valleys do, is 31.6 mₑ. At the edge's own wavevector, the next band of its spin lies 1.77 eV lower. Among the states within 0.1 eV of the edge, that vertical distance falls to about 1.76 eV. The other spin's edge lies about 0.16 eV lower.", "HSE06 puts the valence top near k = (0.25, 0.25, −0.33), so the holes' masses may differ from these.", "The gap of these bands, 0.24 eV, is well under HSE06's, 1.82, but HSE06 can overstate the gaps of such compounds, so either may be the nearer.", "The real crystal may be a metal, without these band edges.", "The conduction band may be cerium's 4f, which r²SCAN misplaces.", "The remaining notes are on the crystal's structure and ground state.", "The crystal's relaxation began in space group C2/m with 12 atoms in the primitive cell, and didn't keep that symmetry.", "The magnetic order is undecided, since the lowest states are too close to rank with confidence.", "Against the structure on which the magnetic orders were first compared, the lowest one's relaxation strains the crystal by up to 2.0% and shifts atoms by up to 0.11 Å."], "on_the_method": {"known_error": "We have no test on magnets or on bands as narrow as its electrons' and holes', whose masses depend strongly on the functional and the U, and whose real carriers often hop as small polarons."}}, "run_times": {"this_property": ["r²SCAN+U single point with band energies, 6 runs (12 atoms, 240 k-points, spin-polarised): from 57 s (bands at 1 k-point) to 2.2 min (bands at 320 k-points) on 16 vCPUs, summing to 8.6 min.", "BoltzTraP2, band interpolation and Boltzmann transport (12 atoms, 7 bands, 378 irreducible k-points): 7 s on 4 vCPUs (Intel Xeon).", "Together these used 2.3 vCPU-hours."]}}